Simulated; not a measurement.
{"material": "amorphous Si₆₁B₃₉ oxynitride with 23% N", "nominal_atomic_percent": {"B": 14.89, "N": 14.22, "O": 47.6, "Si": 23.29}, "how_its_cells_were_made": "The learned potential PET-MAD-S 1.6 cooled 6 melts of about 100 atoms (starting temperature 3900 to 4500 K) at 110 to 120 K/ps, with its pressure corrected to DFT's, to 45% of their starting temperature, and then to 300 K in a few ps. VASP, in r²SCAN+rVV10 without spin, then relaxed each glass's atoms and volume at 0 K. Springs kept the hot anions from pairing. So fast a quench leaves more disorder than a real glass has, and the composition may really crystallise or unmix.", "caution": "Some of these results are doubtful; see the notes after them.", "cell": "Number 2 of 6. One cell's values scatter about the glass's.", "atoms_in_the_cell": {"B": 16, "N": 14, "O": 49, "Si": 23}, "structure": {"method": "A learned potential's quench, last relaxed in r²SCAN+rVV10 by our DFT code.", "cubic_cell_side_angstrom": 11.143, "positions_angstrom": {"B": [[8.18, 9.41, 9.13], [7.14, 0.83, 0.8], [4.42, 5.94, 8.24], [0.11, 7.96, 1.37], [0.68, 0.41, 5.01], [10.75, 3.43, 2.92], [0.59, 5.2, 10.32], [5.09, 10.14, 2.95], [2.94, 10.8, 1.98], [4.51, 5.42, 5.71], [1.48, 4.35, 5.91], [7.01, 5.06, 0.29], [10.41, 4.7, 5.19], [4.29, 1.98, 9.74], [3.18, 10.94, 4.49], [10.11, 9.31, 10.91]], "N": [[2.0, 0.69, 4.52], [5.3, 9.17, 1.93], [3.61, 7.12, 0.38], [9.19, 0.2, 6.56], [3.72, 10.6, 3.19], [7.44, 8.28, 8.49], [5.01, 2.29, 8.74], [0.09, 9.23, 0.61], [2.93, 9.88, 0.84], [9.17, 9.26, 10.08], [5.58, 8.97, 10.63], [3.69, 5.06, 9.16], [4.52, 5.01, 4.49], [5.08, 6.9, 9.04]], "O": [[7.0, 1.59, 1.92], [1.46, 5.57, 0.16], [7.39, 4.03, 10.66], [7.94, 5.61, 1.14], [7.81, 10.67, 8.69], [1.92, 2.71, 9.01], [7.73, 2.59, 8.54], [1.32, 7.52, 1.87], [7.14, 9.68, 6.25], [3.83, 10.42, 5.59], [7.35, 4.78, 4.55], [10.01, 3.41, 1.77], [1.77, 8.99, 9.71], [0.99, 5.15, 9.02], [6.26, 3.54, 6.61], [7.43, 7.07, 5.9], [10.5, 4.72, 10.67], [8.61, 2.74, 5.62], [2.48, 8.67, 7.16], [7.76, 8.17, 1.19], [2.85, 5.36, 2.35], [3.27, 2.89, 3.22], [4.53, 5.98, 6.87], [10.14, 7.19, 1.52], [9.44, 2.33, 10.57], [10.89, 1.43, 4.99], [2.38, 4.24, 6.94], [8.5, 0.75, 3.97], [0.28, 10.29, 5.42], [9.59, 5.73, 5.54], [1.24, 0.3, 10.39], [6.39, 2.29, 4.28], [10.28, 4.23, 3.91], [6.13, 10.81, 3.55], [2.73, 10.86, 8.02], [7.4, 10.65, 0.9], [0.15, 4.27, 6.14], [4.97, 9.38, 7.88], [2.16, 0.78, 1.89], [7.01, 1.41, 10.73], [0.12, 9.98, 7.94], [0.72, 2.67, 2.98], [9.48, 8.65, 6.63], [3.45, 1.74, 10.73], [1.87, 4.61, 4.64], [8.39, 6.9, 3.42], [0.84, 2.66, 0.2], [6.52, 1.0, 6.88], [5.71, 5.5, 0.21]], "Si": [[6.32, 2.37, 7.74], [5.78, 8.43, 8.97], [10.47, 3.27, 0.24], [2.27, 4.26, 8.56], [7.6, 10.98, 7.11], [1.65, 9.61, 8.22], [4.23, 8.73, 0.62], [3.19, 4.47, 3.67], [6.64, 9.24, 0.85], [2.31, 6.39, 1.25], [10.32, 10.05, 6.62], [8.19, 6.12, 4.81], [1.81, 1.82, 10.37], [9.3, 1.31, 5.28], [3.66, 9.85, 7.08], [1.53, 9.94, 11.01], [7.12, 3.36, 5.24], [7.87, 8.33, 6.8], [2.05, 1.82, 3.18], [6.98, 1.03, 3.45], [8.55, 6.93, 1.82], [4.5, 6.08, 10.43], [7.9, 2.61, 10.13]]}}, "density": {"method": "The volume that VASP's r²SCAN+rVV10 gave after the learned potential's quench.", "known_error": "It was 4% from the measured density (root mean square) in 45 oxide glasses and dense films.", "g_per_cm3": 2.16}, "thermal_conductivity": {"method": "Calculated by the harmonic theory of Allen and Feldman, in r²SCAN+rVV10 without spin, by our plane-wave PAW DFT code. That relaxed the cell's atoms again at its volume, to 0.003 eV/Å, and found its force constants by perturbation theory, at 500 eV and Γ. They were interpolated to 4×4×4 wavevectors, with the long-ranged forces of the Born charges. A mode's diffusivity sums its couplings to the others by the heat flux, and we gave that sum's delta function a Gaussian's standard deviation of 1.7 meV, which is four spacings of the lower half of the modes. The modes have Bose–Einstein statistics, and the structure is frozen at every temperature. Anharmonicity, the long free paths of sound waves, any electrons' heat and a film's interfaces are left out.", "known_error": "It usually reads low, and it failed its check on films. For about 55 bulk oxide glasses at room temperature, it gave a median 0.8 of the measured value, and 0.65 to 1.1 for eight in ten. About a quarter of those were measured as diffusivities, which we multiplied by our own heat capacities. For 19 oxide and nitride films the median was 0.8 too, but that range was 0.5 to 1.6, and it predicted the changes between one laboratory's films no better than assuming none. In–Zn and In–Ga–Zn oxides read 0.45 to 0.75, and no oxide of Hf or Zr could be checked. Other temperatures are nearly unchecked, and the cold values can be much lower still, as Si₃N₄'s was at 100 K.", "at_300_k_w_per_m_k": 0.802, "along_x_y_and_z_at_300_k_w_per_m_k": [0.828, 0.691, 0.887], "by_temperature_w_per_m_k": {"100 K": 0.37, "150 K": 0.527, "200 K": 0.644, "250 K": 0.733, "300 K": 0.802, "400 K": 0.901, "500 K": 0.965, "600 K": 1.01}}, "dielectric_response": {"method": "Perturbation theory in r²SCAN+rVV10 by our DFT code, on a shifted 2×2×2 mesh, with the ions' part from the harmonic modes at Γ. One soft mode can dominate that part in a cell.", "known_error": "These weren't themselves checked against measurements. In 356 oxide cells both constants were a median 2% above those of a method in VASP, whose static constant erred by about 25% against measured oxides. That one was 1.6 to 1.8 times too high for five of nine films with much La or Zr, and only 0.4 to 0.6 of the four highest measured constants, those of Nb₂O₅, SrTa₂O₆, LaLuO₃ and a bismuth borate.", "electronic_dielectric_constant": 2.41, "static_dielectric_constant": 4.13, "mean_born_charges_e": {"B": 2.11, "N": -1.95, "O": -1.65, "Si": 3.23}}, "notes_on_the_results": {"caution": ["In this cell, as last relaxed in r²SCAN+rVV10 by our DFT code, boron has only two neighbours within 2 Å at 3 of 16 sites. The learned potential's fast quench often leaves such atoms, which a real glass needn't have. In r²SCAN+rVV10, cells with them typically have a harmonic mode at 1,800 to 2,100 cm⁻¹, which cells without them lack."]}, "run_times": ["r²SCAN+rVV10 relaxation, perturbation theory with a field and Allen–Feldman sums in our DFT code (102 atoms): 405 s on 16 vCPUs (AMD EPYC)."]}